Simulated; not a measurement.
{"title": "Selective deposition: binding and first reactions of BCl₃ [boron trichloride] on dried amorphous SiO₂, with strained, exposed Si and 1.4 free OH per nm²", "notation": "A star marks what is bound to the surface.", "series": [{"series": "Selective deposition: BCl₃ [boron trichloride] on each surface", "what_changes": "the surface"}, {"series": "Selective deposition: each precursor on dried amorphous SiO₂, with strained, exposed Si and 1.4 free OH per nm²", "what_changes": "the precursor"}], "method": {"slab": "The slab was cut from a glass that the learned potential PET-MAD-S 1.6 quenched from the melt, and that r²SCAN+rVV10 relaxed to zero stress. Its lower part is held, and the cut bonds there are capped with H or OH. That potential chose which silanols to condense, and annealed the top, and r²SCAN+rVV10 then chose among several forms. For this record DFT relaxed all but the 34 held atoms of the slab's 95 (Si₂₉H₈O₅₈), in a periodic cell of 12.05 by 12.04 Å at 91° (1.45 nm²) that is 27.5 Å high.", "dft": "Plane-wave PAW DFT, with a cutoff of 540 eV (around which the plane waves fade out), the Γ point alone, Gaussian smearing of 0.01 eV and a dipole correction. Each gas is one molecule in a box, at the same cutoff. Structures were converged on r²SCAN+rVV10's own forces, to 0.03 eV/Å unless a doubt says otherwise, by our optimiser, in which a learned potential only chooses the next point. Each energy is then a single point with a search for lower electronic states, magnetic ones included. The values in HSE06-D3(BJ), optB88-vdW, rev-vdW-DF2 and ωB97M-V are such single points on r²SCAN+rVV10's structures, and not those methods' own minima or saddles.", "search_for_poses": "Poses of the whole molecule were proposed by the learned potential PET-MAD-S 1.6.0 and another learned potential, from 208 starts and by brief heating. DFT relaxed 7 of the lowest. The bound state is the lowest that stayed whole, of those and of the reactions' own starts, and a lower one may exist.", "search_for_reactions": "The sorts of reaction were chosen by rule, from the molecule's groups and the face's sites. Each was searched with the potential PET-MAD (PET-MAD-S 1.6, learned from r²SCAN without spin), with D3(BJ) added, from many docked starts at a few sites of each kind and from the lowest poses, by climbing from half-made bonds and by driving them. A second search with a learned potential proposed further paths. DFT followed the likeliest paths of the likeliest sorts, going by their tops and by how firmly their products are held. A product is its own path's, and a lower one may lie at another site. A saddle has a negative curvature in DFT, and was followed down on both sides. No barrier was searched for between the gas, the bound state and a path's own start. A lower path, or another reaction altogether, may exist.", "warnings": "The optimiser's points go through the program's interface for dynamics, which can warn of a trajectory's energy whenever the search jumps to an unrelated structure. A real change of electronic state at a given structure shows against its single point, and is then listed as a doubt.", "states": "All of these are r²SCAN+rVV10's, unless a key names another method. An atom's number is its place in the cell, and a bonded neighbour is any atom within about 1.3 times the sum of the covalent radii, which at a saddle can be a mere contact. Energies count from the surface before the step, with any arriving gas far away. An imaginary wavenumber is from DFT's curvature along a direction that the optimiser's model gave, so its size is a lower limit. A slab's gap and edges are those of the whole thin slab at its k-points, surface states and underside included, so they aren't the material's own. Where a molecule has no bound empty level, its LUMO is a state of its box. The dipole is the whole cell's, and is positive where its positive end is on top. Lists of vibrations hold the other atoms still, and so can give a smaller imaginary one. Positions are those of the molecule and the atoms that hold it, with the vacuum along +z."}, "known_errors": ["This method's transition states missed our check against measurements: r²SCAN+rVV10 put 18 of 19, mostly of small molecules on silicon and metals, lower against the gas than experiments do, and was off by 0.38 eV on average (76% of their mean size, or 3.7 decades in a rate at 250 °C), and rev-vdW-DF2 by 0.30 eV (59%). A second check judged r²SCAN+rVV10's mean errors by pass marks that we fixed beforehand. Its measurements are mostly of small molecules, and its desorptions mostly of weakly bound ones, near 200 K. The 55 free-energy barriers to desorption from metals were 22% off, mostly too high, which passes, but is no better than guessing one value for all (rev-vdW-DF2 was 30% off, mostly too low, and misses). Without Au and Ag r²SCAN+rVV10's error is 32%, which would miss. The 31 on bare oxides and graphite were 18% off, which passes (rev-vdW-DF2 was 29% off, and misses). The 20 prefactors of desorption were 1.5 decades off, mostly too high, which only just passes, but is no better than guessing one value for all. The 16 free-energy barriers to a first reaction on metals were 26% off, mostly too low, which misses (rev-vdW-DF2 was 26% off, mostly too low, and misses). The 14 free-energy barriers to a layer's decomposition on metals were 51% off, mostly too high, which misses, and is no better than guessing one value for all (rev-vdW-DF2 was 50% off, and misses). The worst was four times too high, in a perfect layer that left its fragments no free site, and 3 more layers gave no value. The 10 chances that a precursor reacts at a collision were 4.2 decades off, too high in 8, which misses, and is no better than guessing one value for all (rev-vdW-DF2 was 4.0 decades off, too high in 8, and misses). About half of those references are our estimates from the dose that saturates a face, whereas the calculation is for its best site. The 12 chances that H₂ or CH₄ reacts at a collision with a metal were 1.6 decades off, too high in 12, which passes (rev-vdW-DF2 was 1.0 decades off, too high in 10, and passes). The 43 full layers' densities were 27% off, which misses. On metals the outcome was right for 42 of 43 molecules that react on heating, and 18 of 27 that leave whole, which misses. Another 5 of its slowest cases hadn't ended. No rate was checked for a precursor of Mo, Ru or Hf, on a native oxide, or for any precursor on a layer.", "In r²SCAN+rVV10, 39 bound states moved by 0.02 eV on average (1% of the binding), and by 0.2 eV at most. The tops of 34 fastest reactions moved by 0.11 eV (11% of the barrier): four were lower by 0.1 to 0.5 eV, and three were higher, the worst by 0.8 and 1.2 eV. Once a slower reaction's top fell by 0.5 eV, which made it the fastest. Both searches share their potentials and their rules for sites, so they can miss the same path.", "Outside the rates, energies are electronic ones, extrapolated to no smearing, with no zero-point, thermal or entropy terms and no spin–orbit coupling. They hold for this slab and coverage, and the slab's size wasn't varied for this case.", "The face is one ideal slab, without steps, defects or impurities other than any that its description names, and it carries one such molecule in each cell.", "These are calculated steps on ideal slabs, and no forecast of whether or where a film grows, even where the methods agree. A rule that we built on such steps called 22 of 50 published cases of selective deposition rightly (44%), where always saying “no selectivity” gets 25.", "The dried SiO₂ slab isn't in its lowest form. The values here count from the slab as it was prepared, unless they say otherwise."], "doubts": ["This is one patch of 1.5 nm² of one glass, whose sites differ from each other and from other patches'. It has strained small rings, and hollows about 5 Å deep. Its two silanols are a vicinal pair, with no hydrogen bond. One top Si is strongly flattened, and may be unusually reactive."], "binding": {"value": {"quantity": "adsorption energy, which is negative where it binds. With its sign turned it's the barrier to desorption, if none lies in the way of adsorption", "eV": {"r²SCAN+rVV10": -0.6, "HSE06-D3(BJ)": -0.66, "optB88-vdW": -0.6, "rev-vdW-DF2": -0.46, "ωB97M-V": -0.67}, "agreement": "The slab's 5 methods with dispersion agree on the sign, and span 0.21 eV, or 35% of r²SCAN+rVV10's value."}, "relaxed_poses_above_the_lowest_in_r²SCAN+rVV10_eV": "0.00 (it reacted), 0.03 (it reacted), 1.44, 1.44, 1.48, 1.51, 1.57. These are the relaxations' own energies, before any search for a lower magnetic state.", "held_by": "1 bond between its B and the face's O and 1 hydrogen bond between its Cl and the face's H", "shortest_distances_Å": {"its B to the face's O": 1.61, "its Cl to the face's H": 2.48}, "its_most_stretched_bond": "B–Cl, by 6%", "states": {"the surface alone": {"bonded_neighbours_Å": {"O91": "H92 0.96, Si72 1.62", "H92": "O91 0.96"}, "bader_charges_e": {"O91": -1.43, "H92": 0.61}, "gap_eV": {"r²SCAN+rVV10": 5.8, "HSE06-D3(BJ)": 6.91}, "band_edges_from_the_vacuum_eV": {"r²SCAN+rVV10": {"highest_filled": -8.0, "lowest_empty": -2.2}, "HSE06-D3(BJ)": {"highest_filled": -8.93, "lowest_empty": -2.02}}, "dipole_e_Å": -0.41}, "the free molecule": {"bonded_neighbours_Å": {"B96": "Cl97 1.74, Cl98 1.74, Cl99 1.74", "Cl97": "B96 1.74"}, "bader_charges_e": {"B96": 2.12, "Cl97": -0.71}, "homo_lumo_gap_eV": {"r²SCAN+rVV10": 5.6, "HSE06-D3(BJ)": 6.52}}, "the bound molecule": {"bonded_neighbours_Å": {"O91": "H92 0.97, B96 1.61, Si72 1.70", "H92": "O91 0.97", "B96": "O91 1.61, Cl98 1.81, Cl99 1.82, Cl97 1.83", "Cl97": "B96 1.83"}, "bader_charges_e": {"O91": -1.48, "H92": 0.65, "B96": 2.15, "Cl97": -0.73, "sum over the atoms from the gas": -0.03}, "gap_eV": {"r²SCAN+rVV10": 4.93, "HSE06-D3(BJ)": 5.79}, "dipole_e_Å": -0.6}}, "vibrations": {"method": "r²SCAN+rVV10, harmonic, with imaginary wavenumbers written as negative", "moving_atoms": "HBCl3O", "zero_point_energy_less_the_reactants_eV": 0.04, "wavenumbers_per_cm": [3734, 1170, 796, 762, 668, 593, 486, 357, 346, 254, 226, 219, 139, 109, 96, 45, 40, 28]}, "positions_Å": "Si72 8.34 5.62 14.71; O91 7.31 6.63 15.62; H92 7.57 7.55 15.78; B96 5.77 6.42 16.05; Cl97 5.21 8.15 16.29; Cl98 5.78 5.45 17.58; Cl99 4.96 5.56 14.66"}, "reactions": [{"sort": "scission of its B–Cl bond", "equation": "BCl₃ → BCl₂* + Cl*, opening one of the face's Si–O bonds", "reacting_bonds": {"where_the_path's_search_began": "with the molecule's B brought to an O atom bonded to two Si, and its Cl to a Si atom bonded to four O, across the bond between those", "bonds_to_form": ["B96–O78", "Cl98–Si71"], "bonds_to_break": ["B96–Cl98", "O78–Si71"]}, "outcome": "One saddle was found on the path.", "clusters": "A value “on a cluster” is the slab's in ωB97M-V, plus the named method's less ωB97M-V's on H6BCl3O4Si2, which is cut from each structure around the reacting atoms, with H on its 6 cut bonds. A gas is its own cluster. Those runs are the DFT code's, all-electron and scalar-relativistic, with the functionals in x2c-TZVPPall with added diffuse functions, and with no counterpoise correction. CCSD(T) is on restricted Hartree–Fock orbitals, with a frozen core and frozen natural orbitals, in x2c-TZVPPall, and MP2 adds the step to x2c-QZVPPall with diffuse functions, without extrapolating. Whatever the cluster leaves out, such as most of a molecule's binding by dispersion, stays the hybrid's. As a test of the cut, the change from r²SCAN+rVV10 to ωB97M-V in the reaction energy differs by 0.00 eV between cluster and slab, or 0% of that value.", "values": [{"quantity": "barrier, from the bound molecule to the highest saddle", "eV": {"r²SCAN+rVV10": 0.29, "HSE06-D3(BJ)": 0.34, "optB88-vdW": 0.26, "rev-vdW-DF2": 0.23, "ωB97M-V": 0.34}, "agreement": "The slab's 5 methods with dispersion span 0.11 eV, or 38% of r²SCAN+rVV10's value."}, {"quantity": "energy of the highest saddle, from the reactants apart", "eV": {"r²SCAN+rVV10": -0.31, "CCSD(T) on a cluster": -0.26, "HSE06-D3(BJ)": -0.32, "optB88-vdW": -0.35, "rev-vdW-DF2": -0.23, "ωB97M-V": -0.33}, "agreement": "The slab's 5 methods with dispersion agree on the sign, and span 0.12 eV, or 39% of r²SCAN+rVV10's value."}, {"quantity": "reaction energy with all the products on the surface, from the reactants apart", "eV": {"r²SCAN+rVV10": -1.82, "CCSD(T) on a cluster": -1.8, "HSE06-D3(BJ)": -1.85, "optB88-vdW": -1.84, "rev-vdW-DF2": -1.66, "ωB97M-V": -1.85}, "agreement": "The slab's 5 methods with dispersion agree on the sign, and span 0.19 eV, or 10% of r²SCAN+rVV10's value."}], "notes": ["In the potential, 3 of the 14 paths that were found reached the product with no saddle."], "states": [{"state": "the path's start", "is": "a minimum", "energy_eV": -0.35, "lengths_Å": {"B96–O78": 2.7, "Cl98–Si71": 3.34, "B96–Cl98": 1.75, "O78–Si71": 1.68}, "bonded_neighbours_Å": {"Si71": "O65 1.66, O66 1.66, O78 1.68, O90 1.69", "O78": "Si74 1.64, Si71 1.68", "B96": "Cl99 1.74, Cl97 1.74, Cl98 1.75", "Cl98": "B96 1.75"}, "bader_charges_e": {"Si71": 3.31, "O78": -1.67, "B96": 2.13, "Cl98": -0.71, "sum over the atoms from the gas": 0.01}, "gap_eV": {"r²SCAN+rVV10": 5.36, "HSE06-D3(BJ)": 6.52}, "dipole_e_Å": -0.37}, {"state": "the saddle", "is": "a saddle", "energy_eV": -0.31, "lengths_Å": {"B96–O78": 2.24, "Cl98–Si71": 2.9, "B96–Cl98": 1.78, "O78–Si71": 1.72}, "angles_deg": {"Cl98–B96–O78": 90, "Si71–O78–B96": 112, "B96–Cl98–Si71": 86, "O78–Si71–Cl98": 71}, "imaginary_wavenumber_per_cm": 139, "bonded_neighbours_Å": {"Si71": "O65 1.66, O66 1.67, O90 1.69, O78 1.72", "O78": "Si74 1.65, Si71 1.72", "B96": "Cl99 1.75, Cl97 1.75, Cl98 1.78", "Cl98": "B96 1.78"}, "bader_charges_e": {"Si71": 3.3, "O78": -1.64, "B96": 2.13, "Cl98": -0.71, "sum over the atoms from the gas": -0.01}, "gap_eV": {"r²SCAN+rVV10": 5.68, "HSE06-D3(BJ)": 6.78}, "dipole_e_Å": -0.43}, {"state": "the path's end", "is": "a minimum", "energy_eV": -1.82, "lengths_Å": {"B96–O78": 1.35, "Cl98–Si71": 2.05, "B96–Cl98": 2.85, "O78–Si71": 2.85}, "bonded_neighbours_Å": {"Si71": "O66 1.63, O65 1.64, O90 1.66, Cl98 2.05", "O78": "B96 1.35, Si74 1.65", "B96": "O78 1.35, Cl99 1.76, Cl97 1.77", "Cl98": "Si71 2.05"}, "bader_charges_e": {"Si71": 3.29, "O78": -1.66, "B96": 2.25, "Cl98": -0.77, "sum over the atoms from the gas": 0.04}, "gap_eV": {"r²SCAN+rVV10": 6.01, "HSE06-D3(BJ)": 6.92}, "dipole_e_Å": -0.53}], "vibrations_at_its_top": {"method": "r²SCAN+rVV10, harmonic, with imaginary wavenumbers written as negative", "moving_atoms": "BCl3OSi", "zero_point_energy_less_the_reactants_eV": -0.01, "wavenumbers_per_cm": [930, 890, 820, 656, 636, 539, 452, 417, 344, 259, 250, 235, 109, 100, 48, 37, 24, -96]}, "positions_Å": {"the saddle": "O65 10.24 1.57 13.37; O66 10.41 -0.77 14.05; Si71 9.34 0.50 14.24; Si74 7.45 2.70 14.70; O78 8.77 1.82 15.18; O90 7.88 -0.33 14.38; B96 9.33 1.64 17.34; Cl97 10.12 3.19 17.55; Cl98 10.33 0.22 16.96; Cl99 7.74 1.39 18.01", "the path's end": "O65 10.11 1.37 13.50; O66 10.52 -1.18 13.79; Si71 9.63 0.06 14.36; Si74 7.26 2.99 14.69; O78 8.62 2.48 15.48; O90 8.00 -0.20 14.49; B96 8.80 2.50 16.81; Cl97 10.19 3.33 17.52; Cl98 10.32 0.14 16.29; Cl99 7.59 1.87 17.92"}}, {"sort": "a reaction in which the face's Si–O bond parts", "equation": "BCl₃ → BCl₂* + Cl*", "reacting_bonds": {"where_the_path's_search_began": "as in a pose that reacted while it was relaxed", "bonds_to_form": ["Cl97–Si75", "B96–O80"], "bonds_to_break": ["Si75–O80"], "bonds_free_to_break_or_stay": ["B96–Cl97"]}, "outcome": "One saddle was found on the path.", "clusters": "A value “on a cluster” is the slab's in ωB97M-V, plus the named method's less ωB97M-V's on H6BCl3O4Si2, which is cut from each structure around the reacting atoms, with H on its 6 cut bonds. A gas is its own cluster. Those runs are the DFT code's, all-electron and scalar-relativistic, with the functionals in x2c-TZVPPall with added diffuse functions, and with no counterpoise correction. CCSD(T) is on restricted Hartree–Fock orbitals, with a frozen core and frozen natural orbitals, in x2c-TZVPPall, and MP2 adds the step to x2c-QZVPPall with diffuse functions, without extrapolating. Whatever the cluster leaves out, such as most of a molecule's binding by dispersion, stays the hybrid's. As a test of the cut, the change from r²SCAN+rVV10 to ωB97M-V in the barrier differs by 0.01 eV between cluster and slab, or 7% of that value.", "values": [{"quantity": "barrier, from the bound molecule to the highest saddle", "eV": {"r²SCAN+rVV10": 0.33, "HSE06-D3(BJ)": 0.37, "optB88-vdW": 0.3, "rev-vdW-DF2": 0.29, "ωB97M-V": 0.36}, "agreement": "The slab's 5 methods with dispersion span 0.08 eV, or 24% of r²SCAN+rVV10's value."}, {"quantity": "energy of the highest saddle, from the reactants apart", "eV": {"r²SCAN+rVV10": -0.27, "CCSD(T) on a cluster": -0.24, "HSE06-D3(BJ)": -0.29, "optB88-vdW": -0.3, "rev-vdW-DF2": -0.16, "ωB97M-V": -0.31}, "agreement": "The slab's 5 methods with dispersion agree on the sign, and span 0.15 eV, or 56% of r²SCAN+rVV10's value."}, {"quantity": "reaction energy with all the products on the surface, from the reactants apart", "eV": {"r²SCAN+rVV10": -2.0, "CCSD(T) on a cluster": -1.96, "HSE06-D3(BJ)": -2.06, "optB88-vdW": -1.85, "rev-vdW-DF2": -1.67, "ωB97M-V": -2.02}, "agreement": "The slab's 5 methods with dispersion agree on the sign, and span 0.39 eV, or 20% of r²SCAN+rVV10's value."}], "states": [{"state": "the saddle", "is": "a saddle", "energy_eV": -0.27, "lengths_Å": {"Cl97–Si75": 3.22, "B96–O80": 2.1, "Si75–O80": 1.72, "B96–Cl97": 1.77}, "angles_deg": {"O80–Si75–Cl97": 64, "B96–Cl97–Si75": 77, "Si75–O80–B96": 120, "Cl97–B96–O80": 97}, "imaginary_wavenumber_per_cm": 170, "bonded_neighbours_Å": {"Si75": "O64 1.62, O89 1.64, O73 1.66, O80 1.72", "O80": "Si79 1.70, Si75 1.72", "B96": "Cl99 1.76, Cl97 1.77, Cl98 1.78", "Cl97": "B96 1.77"}, "bader_charges_e": {"Si75": 3.34, "O80": -1.62, "B96": 2.12, "Cl97": -0.72, "sum over the atoms from the gas": -0.04}, "gap_eV": {"r²SCAN+rVV10": 5.71, "HSE06-D3(BJ)": 6.6}, "dipole_e_Å": -0.51}, {"state": "the path's end", "is": "a minimum", "energy_eV": -2.0, "lengths_Å": {"Cl97–Si75": 2.04, "B96–O80": 1.34, "Si75–O80": 3.3, "B96–Cl97": 3.08}, "bonded_neighbours_Å": {"Si75": "O73 1.62, O64 1.63, O89 1.64, Cl97 2.04", "O80": "B96 1.34, Si79 1.65", "B96": "O80 1.34, Cl98 1.75, Cl99 1.77", "Cl97": "Si75 2.04"}, "bader_charges_e": {"Si75": 3.29, "O80": -1.66, "B96": 2.25, "Cl97": -0.78, "sum over the atoms from the gas": 0.02}, "gap_eV": {"r²SCAN+rVV10": 5.96, "HSE06-D3(BJ)": 6.89}, "dipole_e_Å": -0.55}]}], "other_sorts_that_were_searched": [{"sort": "exchange of its Cl with the face's O–H", "equation": "O–H* + BCl₃ → O–BCl₂* + HCl", "outcome": "The potential ranked it behind those above, so DFT didn't follow it."}], "rates": {"about": "Rates are by transition-state theory, from each named method's energies on r²SCAN+rVV10's structures, with a value for each temperature. The spread is the range of the methods' logarithms. rev-vdW-DF2 and optB88-vdW are close kin, so their agreement shows little. Gases are ideal, with their translation, rigid rotation, symmetry number and spin. Calculated vibrations are r²SCAN+rVV10's harmonic ones, of the whole molecule and of the surface's light atoms that it engages. A small imaginary one counts as real, and any under 50 cm⁻¹ is raised to that. Every site is taken to cover 0.2 nm², to match the calculated one, to ignore its neighbours and to trap each molecule that strikes it while it's empty. Desorption follows from that by detailed balance. “At once” marks a constant over kT/h, about 10¹³ s⁻¹, where this theory fails and no spread is given. A reaction's rate is how fast an unreacted site is converted for good, if that were its only reaction. A product can fall back until its by-product leaves, or until a further step uses it up, which is assumed to take a second. Only the time that a site spends unreacted is counted, so a rate can exceed that step's. The rate includes the wait for a molecule, so it can't exceed the collisions, and methods that all reach that limit may still differ on the barrier. Tunnelling, other conformers and a weakly bound molecule's free gliding are left out, so the spread isn't the whole error. These are single steps on an ideal face, and not rates of growth.", "celsius": [150, 250, 350, 450], "gas_pressure_Pa": 10, "log10_collisions_with_a_site_per_second": [4.4, 4.3, 4.3, 4.3], "the_whole_molecule": {"vibrations": "calculated", "entropy_of_adsorption_J_per_mol_K_at_250_C_and_1_bar": -166, "desorption": {"log10_prefactor_per_second_at_250_C": 16.8, "arrhenius_activation_energy_eV_at_250_C": {"r²SCAN+rVV10": 0.49, "optB88-vdW": 0.49, "HSE06-D3(BJ)": 0.55, "ωB97M-V": 0.56}, "log10_rate_constant_per_second": {"r²SCAN+rVV10": [11.0, 12.1, 12.9, "at once"], "rev-vdW-DF2": [12.7, "at once", "at once", "at once"], "optB88-vdW": [10.9, 12.0, 12.8, "at once"], "HSE06-D3(BJ)": [10.2, 11.5, 12.3, 12.9], "ωB97M-V": [10.1, 11.4, 12.2, 12.8], "spread": [2.6, null, null, null]}}, "log10_share_of_sites_taken_if_it_did_not_react": {"r²SCAN+rVV10": [-6.6, -7.8, -8.6, -9.1], "rev-vdW-DF2": [-8.3, -9.1, -9.7, -10.1], "optB88-vdW": [-6.5, -7.7, -8.5, -9.1], "HSE06-D3(BJ)": [-5.8, -7.2, -8.0, -8.7], "ωB97M-V": [-5.7, -7.0, -7.9, -8.6], "spread": [2.6, 2.1, 1.8, 1.5]}}, "reactions": [{"equation": "BCl₃ → BCl₂* + Cl*, opening one of the face's Si–O bonds", "note": "By r²SCAN+rVV10 at 350 °C its product mostly falls back, so its rate rests on the assumed further step, and would be higher if that is quicker.", "vibrations": "calculated", "over_its_transition_state_from_the_bound_molecule": {"log10_prefactor_per_second_at_250_C": 13.3, "arrhenius_activation_energy_eV_at_250_C": {"r²SCAN+rVV10": 0.28, "rev-vdW-DF2": 0.22, "optB88-vdW": 0.25, "HSE06-D3(BJ)": 0.33, "ωB97M-V": 0.33}, "log10_rate_constant_per_second": {"r²SCAN+rVV10": [10.0, 10.6, 11.1, 11.4], "rev-vdW-DF2": [10.8, 11.3, 11.6, 11.8], "optB88-vdW": [10.4, 11.0, 11.4, 11.6], "HSE06-D3(BJ)": [9.4, 10.2, 10.7, 11.1], "ωB97M-V": [9.4, 10.1, 10.7, 11.0], "spread": [1.4, 1.2, 0.9, 0.8]}}, "log10_reverse_rate_constant_per_second": {"r²SCAN+rVV10": [-4.5, -1.2, 1.1, 2.8], "rev-vdW-DF2": [-3.6, -0.4, 1.7, 3.3], "optB88-vdW": [-4.3, -1.0, 1.3, 2.9], "HSE06-D3(BJ)": [-4.8, -1.4, 1.0, 2.6], "ωB97M-V": [-4.7, -1.3, 1.0, 2.7], "spread": [1.2, 1.0, 0.7, 0.7]}, "log10_rate_of_first_reaching_its_product_per_site_per_second": {"r²SCAN+rVV10": [3.4, 2.8, 2.5, 2.3], "rev-vdW-DF2": [2.5, 2.1, 1.9, 1.8], "optB88-vdW": [3.8, 3.2, 2.8, 2.6], "HSE06-D3(BJ)": [3.5, 3.0, 2.6, 2.4], "ωB97M-V": [3.6, 3.1, 2.7, 2.5], "spread": [1.3, 1.1, 0.9, 0.8]}, "log10_rate_per_site_per_second_if_it_were_the_only_reaction": {"r²SCAN+rVV10": [3.4, 2.8, 1.4, -0.5], "rev-vdW-DF2": [2.5, 2.0, 0.1, -1.6], "optB88-vdW": [3.8, 3.2, 1.5, -0.4], "HSE06-D3(BJ)": [3.5, 3.0, 1.6, -0.2], "ωB97M-V": [3.6, 3.1, 1.6, -0.2], "spread": [1.3, 1.2, 1.5, 1.4]}}, {"equation": "BCl₃ → BCl₂* + Cl*", "note": "By r²SCAN+rVV10 at 450 °C its product mostly falls back, so its rate rests on the assumed further step, and would be higher if that is quicker.", "vibrations": "calculated", "over_its_transition_state_from_the_bound_molecule": {"log10_prefactor_per_second_at_250_C": 13.0, "arrhenius_activation_energy_eV_at_250_C": {"r²SCAN+rVV10": 0.31, "rev-vdW-DF2": 0.28, "optB88-vdW": 0.29, "HSE06-D3(BJ)": 0.36, "ωB97M-V": 0.35}, "log10_rate_constant_per_second": {"r²SCAN+rVV10": [9.3, 10.0, 10.5, 10.8], "rev-vdW-DF2": [9.7, 10.3, 10.8, 11.1], "optB88-vdW": [9.5, 10.2, 10.7, 11.0], "HSE06-D3(BJ)": [8.8, 9.6, 10.1, 10.5], "ωB97M-V": [8.8, 9.6, 10.2, 10.6], "spread": [0.9, 0.7, 0.7, 0.6]}}, "log10_reverse_rate_constant_per_second": {"r²SCAN+rVV10": [-7.4, -3.5, -0.9, 1.0], "rev-vdW-DF2": [-4.7, -1.3, 1.0, 2.6], "optB88-vdW": [-5.2, -1.8, 0.6, 2.3], "HSE06-D3(BJ)": [-7.8, -3.8, -1.1, 0.8], "ωB97M-V": [-7.1, -3.3, -0.7, 1.2], "spread": [3.1, 2.5, 2.1, 1.8]}, "log10_rate_of_first_reaching_its_product_per_site_per_second": {"r²SCAN+rVV10": [2.7, 2.2, 1.9, 1.7], "rev-vdW-DF2": [1.4, 1.2, 1.1, 1.0], "optB88-vdW": [3.0, 2.5, 2.2, 1.9], "HSE06-D3(BJ)": [2.9, 2.4, 2.1, 1.9], "ωB97M-V": [3.1, 2.6, 2.2, 2.0], "spread": [1.7, 1.4, 1.1, 1.0]}, "log10_rate_per_site_per_second_if_it_were_the_only_reaction": {"r²SCAN+rVV10": [2.7, 2.2, 1.9, 0.7], "rev-vdW-DF2": [1.4, 1.2, 0.1, -1.6], "optB88-vdW": [3.0, 2.5, 1.5, -0.4], "HSE06-D3(BJ)": [2.9, 2.4, 2.1, 1.0], "ωB97M-V": [3.1, 2.6, 2.1, 0.8], "spread": [1.7, 1.4, 2.0, 2.6]}}]}, "run_times": ["placing of the adsorbate's starts, by geometry alone: 3 s on 4 vCPUs (Intel Xeon).", "relaxations with a learned potential, and not DFT, 2 runs (99 atoms): 1 to 29 s each on one shared H100.", "anneals by molecular dynamics, and relaxations with a learned potential, and not DFT, 3 runs (99 atoms): 18 to 36 s each on one shared H100.", "search for poses with the learned potential PET-MAD-S 1.6.0 and D3 (99 atoms): 1,533 s on 16 vCPUs (AMD EPYC).", "r²SCAN+rVV10 relaxation, with the learned potential PET-MAD choosing the steps, 12 runs (95 to 99 atoms): 44 to 240 s each on 16 vCPUs (AMD EPYC, Intel Xeon).", "r²SCAN+rVV10 single point, with a search for lower electronic states, 13 runs (95 to 99 atoms): 39 to 155 s each on 16 vCPUs (AMD EPYC, Intel Xeon).", "r²SCAN+rVV10 relaxation of a molecule in the DFT code, with the learned potential PET-MAD choosing the steps (4 atoms): 15 s on 8 vCPUs (AMD EPYC).", "r²SCAN+rVV10 single point of a molecule in the DFT code, with a search for lower electronic states (4 atoms): 37 s on 8 vCPUs (Intel Xeon).", "search for the step's paths with the learned potential PET-MAD and D3(BJ), 2 runs (99 atoms): 3,005 to 3,699 s each on 16 vCPUs (AMD EPYC).", "first guesses at the step's saddles with the learned potential PET-MAD and D3(BJ), 2 runs (99 atoms): 276 to 422 s each on 16 vCPUs (AMD EPYC).", "searches for saddles and their ends with a learned potential, and not DFT, 6 runs (99 atoms): 18 to 222 s each on one shared H100.", "turning groups about their bonds, with no energies, 2 runs: 2 s each on 4 vCPUs (AMD EPYC, Intel Xeon).", "checks of the proposed structures with the learned potential PET-MAD and D3(BJ), 2 runs (99 atoms): 71 to 341 s each on 8 vCPUs (AMD EPYC, Intel Xeon).", "r²SCAN+rVV10 search for saddles and their ends in the DFT code, with the learned potential PET-MAD choosing the steps, 2 runs (99 atoms): 470 to 928 s each on 32 vCPUs (AMD EPYC, Intel Xeon).", "rev-vdW-DF2 single point of a molecule in the DFT code, with a search for lower electronic states (4 atoms): 15 s on 8 vCPUs (AMD EPYC).", "optB88-vdW single point of a molecule in the DFT code, with a search for lower electronic states (4 atoms): 15 s on 8 vCPUs (AMD EPYC).", "HSE06-D3(BJ) single point of a molecule in the DFT code, with a search for lower electronic states (4 atoms): 16 s on 8 vCPUs (AMD EPYC).", "ωB97M-V single point of a molecule in the DFT code, with a search for lower electronic states (4 atoms): 37 s on 8 vCPUs (AMD EPYC).", "rev-vdW-DF2 single point, with a search for lower electronic states, 2 runs (95 to 99 atoms): 39 to 69 s each on 16 vCPUs (AMD EPYC, Intel Xeon).", "optB88-vdW single point, with a search for lower electronic states, 2 runs (95 to 99 atoms): 39 to 43 s each on 16 vCPUs (Intel Xeon).", "HSE06-D3(BJ) single point, with a search for lower electronic states, 2 runs (95 to 99 atoms): 238 to 733 s each on 16 vCPUs (Intel Xeon).", "ωB97M-V single point, with a search for lower electronic states, 2 runs (95 to 99 atoms): 1,075 to 1,239 s each on 16 vCPUs (Intel Xeon).", "rev-vdW-DF2 single points on 3 structures in the DFT code, with a search for lower electronic states, 2 runs (99 atoms): 113 to 276 s each on 16 vCPUs (AMD EPYC, Intel Xeon).", "optB88-vdW single points on 3 structures in the DFT code, with a search for lower electronic states, 2 runs (99 atoms): 100 to 103 s each on 16 vCPUs (AMD EPYC).", "HSE06-D3(BJ) single points on 3 structures in the DFT code, with a search for lower electronic states, 2 runs (99 atoms): 471 to 773 s each on 16 vCPUs (AMD EPYC, Intel Xeon).", "ωB97M-V single points on 3 structures in the DFT code, with a search for lower electronic states, 2 runs (99 atoms): 1,474 to 1,731 s each on 16 vCPUs (AMD EPYC).", "r²SCAN+rVV10 force constants by finite differences in the DFT code, 9 runs (95 to 99 atoms): 135 to 999 s each on 16 vCPUs (AMD EPYC, Intel Xeon).", "r²SCAN+rVV10 force constants by finite differences in the DFT code (4 atoms): 72 s on 8 vCPUs (AMD EPYC).", "single points of a molecule or a capped cluster in HSE06-D3(BJ), ωB97M-V, r²SCAN+rVV10, in a triple-zeta basis, in the DFT code, 9 runs (4 to 16 atoms): 9 to 44 s each on 8 vCPUs (AMD EPYC, Intel Xeon).", "CCSD(T) of a molecule or a capped cluster in a triple-zeta basis, with MP2 in a quadruple-zeta one, in the DFT code, 2 runs (12 atoms): 28 to 65 s each on 16 vCPUs (AMD EPYC, Intel Xeon).", "CCSD(T) of a molecule or a capped cluster in a triple-zeta basis, with MP2 in a quadruple-zeta one, in the DFT code (4 atoms): 31 s on 8 vCPUs (Intel Xeon).", "CCSD(T) of a molecule or a capped cluster in a triple-zeta basis, with MP2 in a quadruple-zeta one, in the DFT code, 6 runs (16 atoms): 36 to 74 s each on 32 vCPUs (AMD EPYC, Intel Xeon)."]}